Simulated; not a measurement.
{"material": "6 layers of BN, stacked as Ab Bc Ab Bc Ab Bc", "series": ["6 layers of BN: the stacking changes", "BN in alternating (ABA) stacking: the number of layers changes"], "method": "Plane-wave PAW DFT in VASP, with static nuclei and a dipole correction, for a free-standing stack. It's relaxed in r²SCAN+rVV10 at 550 eV and 15×15 k-points, and again in each of rev-vdW-DF2, optB86b-vdW and LDA, on that method's own lattice. The lattice is the lone layer's. HSE06-D3(BJ) gives single points on the r²SCAN+rVV10 structures, at 450 eV and 9×9 k-points. Levels are generalised Kohn–Sham ones, on the mesh and the lines of symmetry, or for HSE06 on its mesh and at the main method's edges and valleys. Spin–orbit coupling is left out unless it's named, and starts with spin were tried in r²SCAN+rVV10. Each layer's type of structure is assumed, and it may never have been made in that form. The stacking is chosen, and keeps its threefold symmetry. It needn't be the lowest. The FFT grids are set by hand, so that compared runs share them, and VASP warns wherever one is under its accurate size.", "definitions": "A stacking's letters are its planes' sites from the bottom, with capitals for the anions and a space between layers. Two layers are parallel if the sites run the same way from the first plane of each to its second. The binding energy is against the layers alone on the same lattice, per area of one interface, and a spacing is between the facing planes of atoms. The potential's step is the electrostatic potential in the vacuum above less that below, and so is positive where the dipole points up. An electron's vacuum level is that much higher below than above. The polarisation is the dipole per area, which is ε₀ times the step. The moved electrons are those that cross the middle of a gap as the layers are put together.", "known_errors": ["Against measurements, r²SCAN+rVV10's mean absolute error, as a share of their mean, is 16% for the steps of BN's and four dichalcogenides' parallel stacks of 2 to 6 layers (chiefly Wang et al., arXiv:2108.07659, and Cao et al., arXiv:2407.20303; 14 values, mostly too low; 18% in changes between like cases, with 13 of 16 the right way; mark met); 0.3% for hexagonal layers' lattice constants, against their bulk crystals' (11 values, mostly too high; 2.2% in changes between like cases, with 53 of 53 the right way; mark met); 1.6% for the distances between layers' middles, against their bulk crystals' (13 values, mostly too high; 3.4% in changes between like cases, with 67 of 67 the right way; mark met). The marks are our own, and were set beforehand.", "r²SCAN+rVV10's steps are 10% off measured ones in bilayers and 20% in thicker stacks, for BN and dichalcogenides. It puts MoS₂'s above those of WS₂, MoSe₂ and WSe₂, where the one study of all four puts it lowest.", "The LDA has no long-range dispersion. Its binding energies in an early sample of bilayers differ from r²SCAN+rVV10's by 34% (144 cases, mostly below, and 50% at worst).", "Band edges and gaps weren't checked against measurements. These methods' gaps, HSE06's included, are usually under a free layer's quasiparticle gap."], "layers": [{"layer": "BN", "structure": "a flat honeycomb", "r²SCAN+rVV10": {"own_lattice_constant_A": 2.498, "strain_percent": 0.0, "size_of_its_own_step_V": 0.0}}], "each_layer_against_the_one_below": ["parallel", "parallel", "parallel", "parallel", "parallel"], "lattice_constant_A": {"r²SCAN+rVV10": 2.498, "rev-vdW-DF2": 2.509, "optB86b-vdW": 2.51, "LDA": 2.489}, "binding_energy_meV_per_A2": {"r²SCAN+rVV10": 21.72, "LDA": 10.3}, "spacings_from_the_bottom_A": {"r²SCAN+rVV10": [3.276, 3.26, 3.258, 3.26, 3.274], "rev-vdW-DF2": [3.272, 3.258, 3.257, 3.258, 3.269], "optB86b-vdW": [3.258, 3.246, 3.245, 3.246, 3.255], "LDA": [3.226, 3.228, 3.228, 3.228, 3.224]}, "potential's_step_mV": {"r²SCAN+rVV10": 116.4, "rev-vdW-DF2": 133.8, "optB86b-vdW": 139.4, "LDA": 151.3, "HSE06-D3(BJ)": 110.1}, "methods_agree_on_its_sign": "yes", "polarisation_pC_per_m": {"r²SCAN+rVV10": 1.031, "rev-vdW-DF2": 1.185, "optB86b-vdW": 1.234, "LDA": 1.34, "HSE06-D3(BJ)": 0.975}, "rise_of_the_mean_potential_at_the_atoms_from_each_layer_to_the_next_mV": {"r²SCAN+rVV10": [139.4, -114.3, 117.0, -118.8, 90.3], "rev-vdW-DF2": [157.2, -128.7, 130.6, -132.1, 102.9], "rev-vdW-DF2 with spin–orbit coupling": [157.1, -128.7, 130.7, -132.1, 102.8], "optB86b-vdW": [157.0, -133.2, 134.6, -135.6, 112.5], "LDA": [157.5, -136.5, 136.6, -136.7, 126.3], "HSE06": [130.9, -109.7, 111.7, -112.8, 87.8]}, "electrons_moved_up_across_each_gap_1e12_per_cm2": {"r²SCAN+rVV10": [-3.3, 3.27, -3.3, 3.29, -2.99]}, "gap_eV": {"r²SCAN+rVV10": 4.909, "rev-vdW-DF2": 4.288, "rev-vdW-DF2 with spin–orbit coupling": 4.288, "optB86b-vdW": 4.303, "LDA": 4.18, "HSE06": 5.65}, "valence_and_conduction_edges_against_the_vacuum_above_eV": {"r²SCAN+rVV10": [-5.976, -1.068], "rev-vdW-DF2": [-5.904, -1.615], "rev-vdW-DF2 with spin–orbit coupling": [-5.904, -1.615], "optB86b-vdW": [-5.867, -1.564], "LDA": [-5.984, -1.804], "HSE06": [-6.513, -0.863]}, "their_places": {"r²SCAN+rVV10": ["K, with 97%, 0%, 2%, 0%, 0% and 0% on the layers from the bottom", "M, with 2%, 20%, 24%, 38%, 12% and 4% on the layers from the bottom"], "rev-vdW-DF2 with spin–orbit coupling": ["K, with 98%, 0%, 2%, 0%, 0% and 0% on the layers from the bottom", "M, with 2%, 20%, 23%, 39%, 12% and 4% on the layers from the bottom"], "HSE06": ["K, with 97%, 0%, 3%, 0%, 0% and 0% on the layers from the bottom", "M, with 2%, 20%, 24%, 37%, 13% and 4% on the layers from the bottom"]}, "r²SCAN+rVV10_structure": {"cell_A": [[2.1632, -1.2489, 0.0], [2.1632, 1.2489, 0.0], [0.0, 0.0, 30.0]], "fractional_positions": {"N": "0.0000 0.0000 0.2278; 0.3333 0.3333 0.3370; 0.0000 0.0000 0.4457; 0.3333 0.3333 0.5543; 0.0000 0.0000 0.6630; 0.3333 0.3333 0.7721", "B": "0.3333 0.3333 0.2279; 0.6667 0.6667 0.3370; 0.3333 0.3333 0.4457; 0.6667 0.6667 0.5543; 0.3333 0.3333 0.6630; 0.6667 0.6667 0.7721"}}, "run_times": ["r²SCAN+rVV10 relaxation in VASP, 3 runs (2 atoms): 38 to 73 s each on 8 vCPUs (AMD EPYC).", "r²SCAN+rVV10 relaxation in VASP (12 atoms): 859 s on 16 vCPUs (AMD EPYC).", "r²SCAN+rVV10 single point and bands in VASP (12 atoms): 238 s on 32 vCPUs (AMD EPYC).", "rev-vdW-DF2 relaxation in VASP, 2 runs (2 atoms): 42 to 56 s each on 8 vCPUs (AMD EPYC).", "rev-vdW-DF2 relaxation in VASP (12 atoms): 379 s on 16 vCPUs (AMD EPYC).", "rev-vdW-DF2 single point and bands in VASP (12 atoms): 146 s on 16 vCPUs (Intel Xeon).", "rev-vdW-DF2 single point and bands with spin–orbit coupling in VASP (12 atoms): 503 s on 32 vCPUs (AMD EPYC).", "optB86b-vdW relaxation in VASP, 2 runs (2 atoms): 42 to 58 s each on 8 vCPUs (AMD EPYC).", "optB86b-vdW relaxation in VASP (12 atoms): 360 s on 16 vCPUs (AMD EPYC).", "optB86b-vdW single point and bands in VASP (12 atoms): 119 s on 16 vCPUs (Intel Xeon).", "LDA relaxation in VASP, 2 runs (2 atoms): 17 to 36 s each on 8 vCPUs (AMD EPYC).", "LDA relaxation in VASP (12 atoms): 354 s on 16 vCPUs (AMD EPYC).", "LDA single point and bands in VASP (12 atoms): 74 s on 16 vCPUs (AMD EPYC).", "r²SCAN+rVV10 single points with spin in VASP (12 atoms): 404 s on 16 vCPUs (AMD EPYC).", "r²SCAN+rVV10 single points of the layers, together and alone, in VASP (12 atoms): 552 s on 16 vCPUs (AMD EPYC).", "HSE06-D3(BJ) single point in VASP (12 atoms): 270 s on 32 vCPUs (AMD EPYC)."]}